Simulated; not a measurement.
{"formula": "BaCuO2", "space_group": "Cmcm", "property": "band gap and magnetic moments under pressure", "method": {"name": "r²SCAN, from cells of slightly less and more volume with the shape and atoms relaxed, at 0 K", "program": "dft", "known_error": "In our tests of r²SCAN on nine mostly stiff crystals without moments, the gap's dE/d ln V was on average 1.0 eV from the measured one and its dE/dP 7 meV per GPa, though a soft crystal's error per GPa can be many times that, and those tests say nothing of a magnet's slopes."}, "notes": ["The remaining notes are on the crystal's structure and ground state.", "r²SCAN can choose the wrong magnetic order, or give one to a crystal that really has none."], "caution": "Some of these results are doubtful; see the notes after them.", "values": {"gap_slope_with_pressure_meV_per_GPa": 1.5, "gap_slope_with_log_volume_eV": -0.13, "least_direct_gap_slope_with_log_volume_eV": -0.2, "log_moment_slope_with_log_volume": -0.1, "hydrostatic_bulk_modulus_GPa": 83.5}, "measured": ["Measured on BaCuO2 (Im-3m): bulk modulus 114 GPa."], "structure": {"cell": {"a": 3.963, "b": 16.542, "c": 4.019}, "sites": [["Ba", "4c", 0, 0.1643, 0.25], ["Cu", "4c", 0, 0.4391, 0.25], ["O", "4c", 0, 0.3249, 0.25], ["O", "4c", 0, 0.5524, 0.25]], "relaxed_in": "r²SCAN", "starting_structure": "a calculated one from the Materials Project"}, "ground_state": {"method": "r²SCAN", "program": "dft", "energy_above_hull_meV_per_atom": 0, "band_gap_eV": 0.99, "magnetic_order": "antiferromagnetic"}, "notes_on_the_results": {"notes": ["With 2% less and more volume (steps of 0.02 in ln V), and the shape and atoms relaxed, in the same magnetic order, the pressure changes by +1.75 and −1.60 GPa, which is a bulk modulus of 83.5 GPa. Each 1% of volume changes a by 0.60%, b by 0.11% and c by 0.29%.", "The r²SCAN gap changes by +2 meV when squeezed and by −3 meV when stretched, so dE/d ln V is −0.13 eV and dE/dP is 1.5 meV per GPa.", "The least direct gap changes by +4 meV when squeezed and by −4 meV when stretched, so its dE/d ln V is −0.20 eV and its dE/dP is 2.4 meV per GPa.", "The integral of the spin density's size, which is 0.17 μB per atom, changes by +0.18% when squeezed and by −0.21% when stretched, so d ln m/d ln V is −0.10.", "A slope of under 1 eV in the volume is within the method's error, so even its sign is unsure.", "The remaining notes are on the crystal's structure and ground state.", "Without a U, the gap in r²SCAN of a compound with moments on an open d shell can be several times too narrow."]}, "run_times": {"this_property": ["r²SCAN relaxation in a fixed cell, 7 runs (16 atoms, 150 k-points, spin-polarised): from 35 s (4 steps) to 2.3 min (5 steps) on 16 vCPUs, summing to 9.6 min.", "r²SCAN single point with band energies, 3 runs (16 atoms, 150 k-points, spin-polarised): from 16 s (bands at 31 k-points) to 44 s (bands at 30 k-points) on 16 vCPUs, summing to 87 s.", "Together these used 2.9 vCPU-hours."]}}